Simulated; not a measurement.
{"formula": "ScRhIn2", "space_group": "Cmcm", "property": "Bader charges", "method": {"name": "r²SCAN, with Bader's analysis of the density", "program": "our DFT code", "known_error": "In our tests on over 100 crystals, our DFT code's and VASP's mean charges of an element differed by 0.01 e in the median, and by about 0.3 e at most, in perchlorates, where our DFT code's match a calculation with all the electrons."}, "notes": ["A Bader charge is not an oxidation state: in a salt it's usually smaller, and in an alloy it also counts how the atoms share the space.", "Our own script averages the atoms' charges, and gives any maximum of the density on a bond between two like atoms of a non-metal or metalloid to those atoms.", "Electrons between the atoms, as in an electride, count as an atom's unless the density has a maximum there."], "structure": {"cell": {"a": 3.716, "b": 10.033, "c": 8.664}, "sites": [["Sc", "4c", 0, 0.0712, 0.25], ["Rh", "4c", 0, 0.7638, 0.25], ["In", "8f", 0, 0.3606, 0.0455]], "relaxed_in": "r²SCAN", "starting_structure": "a calculated one from the Alexandria database"}, "values": {"mean_charges_e": {"Sc": 1.56, "Rh": -1.42, "In": -0.07}, "mean_basin_volumes_Å3": {"Sc": 12.4, "Rh": 23.0, "In": 22.7}}, "ground_state": {"method": "r²SCAN", "program": "our DFT code", "energy_above_hull_meV_per_atom": 44, "magnetic_order": "none"}, "run_times": {"this_property": ["Our DFT code, r²SCAN single point with Bader charges (8 atoms, 600 k-points): 32 s on 4 vCPUs (Intel Xeon)."]}}